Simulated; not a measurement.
{"formula": "Sr2Zn2As3", "space_group": "C2/m", "property": "point defect", "of": {"defect": "Si on As's site", "site": ["As", "4i", 0.109, 0, 0.9563]}, "method": {"name": "HSE06 supercell at one k-point, with the atoms held where r²SCAN left them after a search in PBEsol, and corrected for its size", "program": "VASP 6.6.1, with our DFT code for the band gap and the permittivities, and pydefect 0.10.1 for the correction", "known_error": "Only two deep acceptors' levels were checked, which were 0.06 and 0.13 eV deeper than measured."}, "notes": ["Only the nearest neighbours are listed, so longer bonds may be left out.", "A shallow level's depth isn't the hybrid's own, since the model takes its mass and permittivity from the study in r²SCAN."], "caution": "Some of these results are doubtful; see the notes after them.", "structure": {"cell": {"a": 16.28, "b": 4.28, "c": 11.967, "beta": 126.31}, "sites": [["Sr", "4i", 0.1069, 0, 0.4505], ["Sr", "4i", 0.2337, 0, 0.8369], ["Zn", "4i", 0.0879, 0, 0.1493], ["Zn", "4i", 0.4618, 0, 0.187], ["As", "4i", 0.109, 0, 0.9563], ["As", "4i", 0.3498, 0, 0.7059], ["As", "4i", 0.4252, 0, 0.3751]], "relaxed_in": "r²SCAN", "starting_structure": "a measured one from the Crystallography Open Database"}, "values": {"host_band_gap_eV": 0.65, "stable_charges": [0, -1], "transition_levels": [{"charges": "0/-1", "above_valence_band_eV": 0.02, "below_conduction_band_eV": 0.64, "kind": "shallow acceptor"}]}, "ground_state": {"method": "r²SCAN", "program": "our DFT code", "energy_above_hull_meV_per_atom": 0, "magnetic_order": "none"}, "notes_on_the_results": {"notes": ["Charges from +1 to −1 were calculated, in a supercell of 56 atoms whose images lie 10.4 Å apart. There, at one mean-value k-point, away from Γ, VASP relaxed ten defect structures with PBEsol, and then, with r²SCAN, the best at each charge that the defect held. A relaxation stops, often at its first step in the second functional, once it is predicted to gain under 4 meV more in the first or 8 meV in the second, and that gain is counted. One that runs out of steps may have up to 50 meV left. The size correction (after Kumagai and Oba) uses a static permittivity of 16.5 to 18.8 by axis, from our DFT code's perturbation theory with r²SCAN. That functional gives this crystal a direct gap of only 0.40 eV, so the permittivity is a rough one, from a coarse k-mesh that avoids the points of high symmetry. Of three sites it is on the one that is lowest at a charge of −1, by 0.18 and 0.43 eV in PBEsol. Its other charges were started only there, and on another site its levels may differ.", "VASP then ran HSE06 on two of the defect's structures and on the perfect cell, with the atoms held. Those are the states that were stable in r²SCAN or might become so, and the hybrid hasn't tested any other charge. The valence-band top is the perfect cell's highest level, moved by r²SCAN's step from its k-point to the true top, and the gap of 0.7 eV is HSE06's by our DFT code.", "As the Fermi level rises through the gap, the defect's charge goes from 0 to −1. (0/−1) is shallow: no deeper state of its hole was found, and a hydrogen-like model with a calculated band mass of 0.38 free-electron masses binds it by roughly 0.017 eV. No positive state was found to be stable in the gap.", "Counting from the valence-band top, the study from r²SCAN's energies, in the same gap, has (0/−1) shallow, about 0.017 eV from the valence-band top by a hydrogen-like model.", "At a charge of −1, it has 4 Zn at 2.43 to 2.55 Å, where As had 4 Zn at 2.53 to 2.66 Å.", "In HSE06 some of the charge is in a band at a charge of 0, so that state is left out.", "These further numbers aren't settled. A state at a charge of 0 isn't counted, since some of the charge is in a band. If it is counted, then by HSE06's own states, at 0 and −1, (0/−1) lies 0.00 eV above the valence-band top. The energy of so spread a hole depends on the cell. At its one k-point, the perfect crystal's highest filled level lies 0.29 eV below the valence-band top, and the hole gains up to 0.10 eV by exchange with itself.", "The remaining notes are on the crystal's structure and ground state.", "In r²SCAN, a gap as narrow as this crystal's is often half the real one, or less."]}, "run_times": {"this_property": ["Our DFT code, r²SCAN single point (14 atoms, 36 k-points): 15 s on 4 vCPUs (AMD EPYC).", "Our DFT code, HSE06 single point with band energies (14 atoms, 54 k-points, bands at 6 k-points): 5.1 min on 16 vCPUs (AMD EPYC).", "Our DFT code, r²SCAN single point with band energies (14 atoms, 81 k-points, bands at 4 k-points): 19 s on 4 vCPUs (AMD EPYC).", "Our DFT code, r²SCAN DFPT permittivity and Born charges with their ground state (14 atoms, 30 k-points): 3.9 min on 16 vCPUs (AMD EPYC).", "Our DFT code, r²SCAN DFPT Γ-point phonons with their ground state (14 atoms, 30 k-points): 14 min on 16 vCPUs (AMD EPYC).", "pydefect, finite-size charge corrections, 10 runs: 2 s each on 4 vCPUs, summing to 20 s.", "Its runs, timed or not, include those on the perfect crystal, and the semilocal search for the defect's structures."]}}